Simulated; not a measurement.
{"formula": "TaTe2", "space_group": "P6_3/mmc", "property": "band gap", "method": {"name": "HSE06, without phonons or spin–orbit coupling", "program": "dft", "known_error": "In our tests HSE06 left no gap in two magnets that are measured to have one of about 1 eV or more."}, "notes": ["The calculation keeps the crystal's symmetry, so it could miss a gap that needs orbitals or charges to order, or atoms to pair.", "Spin–orbit coupling, which is left out, can open a gap in a partly filled 4d or 5d shell.", "An atomic sphere holds only a third to three quarters of a 4d or 5d ion's spin.", "The remaining notes are on the crystal's structure and ground state.", "The magnetic orders were compared without spin–orbit coupling, which is strong on Ta, and can change which is lowest.", "r²SCAN+rVV10 can give a metal moments that are too large, or that the real one lacks, and can choose the wrong order."], "caution": "The crystal's structure or ground state is in some doubt; see the notes after the results.", "values": {"band_gap_eV": 0.0, "sizes_of_the_largest_moments_within_atomic_spheres_μB": {"Ta": 0.42}}, "measured": ["Measured on TaTe2 (C2/m): band gap 0 eV (metallic, no gap)."], "structure": {"cell": {"a": 3.692, "c": 14.027}, "sites": [["Ta", "2b", 0, 0, 0.25], ["Te", "4f", "1/3", "2/3", 0.1206]], "relaxed_in": "r²SCAN+rVV10", "starting_structure": "a calculated one from the Alexandria database"}, "ground_state": {"method": "r²SCAN+rVV10", "program": "dft", "energy_above_hull_meV_per_atom": 26, "band_gap_eV": 0.0, "band_gap_with_spin_orbit_eV": 0.0, "magnetic_order": "antiferromagnetic", "kind_of_order_is_decided_in_this_method": false}, "notes_on_the_results": {"notes": ["The remaining notes are on the crystal's structure and ground state.", "The crystal lies 26 meV per atom above another structure of this formula, one from the Materials Project in space group C2/m.", "The magnetic order is undecided, since the lowest states are too close to rank with confidence."]}, "run_times": {"this_property": ["HSE06 single point with band energies (6 atoms, 128 k-points, bands at 6 k-points, spin-polarised): 80 s on 16 vCPUs (AMD EPYC).", "PBEsol+U single point (6 atoms, 16 k-points, spin-polarised): 7 s on 4 vCPUs (AMD EPYC).", "HSE06 single point (6 atoms, 128 k-points, spin-polarised): 50 s on 16 vCPUs (AMD EPYC).", "Together these used 35 vCPU-minutes."]}}